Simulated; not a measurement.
{"material": "amorphous Al₀.₆Hf₀.₄O₁.₄₆N₀.₁₆ on 4H-SiC", "family": "amorphous insulators on GaN and silicon carbide", "design": {"channel": "4H-SiC", "host": "Al", "guest": "Hf", "share": 0.4, "nitrogen": 0.1}, "what": "one periodic stack of amorphous Al₀.₆Hf₀.₄O₁.₄₆N₀.₁₆ and 4H-SiC(0001), with two interfaces", "formula": "Al24Hf16C120H24N8O68Si120", "method": "Quenched from the melt with the learned potential PET-MAD, and partly relaxed in r²SCAN with the channel's inner planes held. The barriers use this stack's line-up, HSE06 edges for the channel, and dielectric-dependent PBE0 edges for the vibrating glass. The channel is two mirrored halves, whose backs are capped with hydrogen and face each other across a gap.", "check_against_measurements": {"summary": "Barriers for holes were compared with 18 photoemission values from three groups, mostly of simple oxides on GaN. A change of insulator within one group's values was 0.63 eV off, against 1.03 eV for predicting no change, but among the metal oxides alone it was hardly better than predicting no change. Barriers for electrons failed the same check (1.6 eV off, no better than no change), and oxynitrides, the interface's own dipole and the other properties are unchecked.", "properties": {"barrier for holes": {"bar": "missed, with an error in a change of 0.63 eV, where 0.5 was allowed and predicting no change gives 1.03", "least_change_taken_as_resolved": "0.65 eV"}}, "failed": {"barrier for electrons": "an error in a change of 1.63 eV, against a bar of 0.50 and 1.60 for predicting no change"}}, "known_limit": "Against 12 measured cases on GaN and SiC, ten of this method's conduction edges were within about 0.8 eV, as often high as low. MgO's was about 3 eV too low, and that of an oxide of Al and Ti 1.5 eV too high. So a change in the barrier for electrons between insulators was no better than predicting none.", "caveats": ["By our own rule, a cell is partly crystallised if its cations' strongest Bragg peak is over half a perfect crystal's. Glassy ones have 0.15 to 0.4 of it, and some lie between.", "The hybrid's gaps of these glasses can miss those of real films by about 2 eV either way. Silica's is 9.9 eV against a measured 8.9 (Afanas'ev and Stesmans, 2000), and MgO's barriers on GaN are 2.3 eV for holes and 0.1 for electrons, against a measured 1.2 and 2.8 (Supardan and colleagues, 2019)."], "against_photoemission": "This very pair wasn't compared. In the check's Al₂Hf₂O₇ on 4H-SiC, the insulator's conduction edge over the channel's valence edge is 0.24 eV below one group's measured value, and the barrier for holes is 1.01 eV above one group's measured value. Nitrogen moves the valence edge, and this design may miss by another amount.", "quench_ps": 14.1, "partly_crystallised": false, "strongest_bragg_peak_of_the_cations": 0.319, "barriers_ev": {"electrons": 1.542, "holes": 1.43}, "r2scan_gap_at_one_k_point_ev": 2.113, "largest_force_left_ev_angstrom": 0.107, "structure_from_learned_potential": {"lattice_angstrom": [[9.228, 5.328, 0.0], [-9.228, 5.328, 0.0], [0.0, 0.0, 43.337]], "sites_fractional": [["Si", 0.0049, 0.5097, 0.6316], ["Si", 0.1747, 0.8413, 0.6321], ["Si", 0.0072, 0.0072, 0.6316], ["Si", 0.1775, 0.3449, 0.6345], ["Si", 0.3354, 0.6698, 0.6337], ["Si", 0.3418, 0.1719, 0.6322], ["Si", 0.5052, 0.5055, 0.632], ["Si", 0.675, 0.8379, 0.6345], ["Si", 0.5047, 0.0072, 0.633], ["Si", 0.6737, 0.3427, 0.6322], ["Si", 0.8441, 0.6771, 0.6319], ["Si", 0.8351, 0.1735, 0.6307], ["C", 0.1724, 0.6737, 0.6178], ["C", 0.339, 0.0047, 0.6176], ["C", 0.1737, 0.1743, 0.6191], ["C", 0.3403, 0.508, 0.6177], ["C", 0.5059, 0.8385, 0.6205], ["C", 0.5052, 0.3394, 0.6176], ["C", 0.6734, 0.6726, 0.6187], ["C", 0.8381, 0.0055, 0.6183], ["C", 0.6687, 0.1725, 0.6174], ["C", 0.8384, 0.5077, 0.6172], ["C", 0.0084, 0.8417, 0.6175], ["C", 0.0059, 0.3404, 0.6191], ["Si", 0.1677, 0.6679, 0.5742], ["Si", 0.3342, 0.0006, 0.5741], ["Si", 0.168, 0.1683, 0.5748], ["Si", 0.3343, 0.5013, 0.5744], ["Si", 0.501, 0.8339, 0.5753], ["Si", 0.5007, 0.3342, 0.5742], ["Si", 0.6675, 0.6676, 0.5746], ["Si", 0.8337, 0.0004, 0.5744], ["Si", 0.6663, 0.1674, 0.574], ["Si", 0.8338, 0.5011, 0.574], ["Si", 0.0015, 0.8345, 0.574], ["Si", 0.0014, 0.3347, 0.5747], ["C", 0.1667, 0.5, 0.5599], ["C", 0.3333, 0.8333, 0.5599], ["C", 0.1667, 1.0, 0.5599], ["C", 0.3333, 0.3333, 0.5599], ["C", 0.5, 0.6667, 0.5599], ["C", 0.5, 0.1667, 0.5599], ["C", 0.6667, 0.5, 0.5599], ["C", 0.8333, 0.8333, 0.5599], ["C", 0.6667, 1.0, 0.5599], ["C", 0.8333, 0.3333, 0.5599], ["C", 0.0, 0.6667, 0.5599], ["C", 0.0, 0.1667, 0.5599], ["Si", 0.1667, 0.5, 0.5162], ["Si", 0.3333, 0.8333, 0.5162], ["Si", 0.1667, 1.0, 0.5162], ["Si", 0.3333, 0.3333, 0.5162], ["Si", 0.5, 0.6667, 0.5162], ["Si", 0.5, 0.1667, 0.5162], ["Si", 0.6667, 0.5, 0.5162], ["Si", 0.8333, 0.8333, 0.5162], ["Si", 0.6667, 1.0, 0.5162], ["Si", 0.8333, 0.3333, 0.5162], ["Si", 0.0, 0.6667, 0.5162], ["Si", 0.0, 0.1667, 0.5162], ["C", 0.1667, 0.6667, 0.5016], ["C", 0.3333, 0.0, 0.5016], ["C", 0.1667, 0.1667, 0.5016], ["C", 0.3333, 0.5, 0.5016], ["C", 0.5, 0.8333, 0.5016], ["C", 0.5, 0.3333, 0.5016], ["C", 0.6667, 0.6667, 0.5016], ["C", 0.8333, 0.0, 0.5016], ["C", 0.6667, 0.1667, 0.5016], ["C", 0.8333, 0.5, 0.5016], ["C", 0.0, 0.8333, 0.5016], ["C", 0.0, 0.3333, 0.5016], ["Si", 0.1667, 0.6667, 0.458], ["Si", 0.3333, 0.0, 0.458], ["Si", 0.1667, 0.1667, 0.458], ["Si", 0.3333, 0.5, 0.458], ["Si", 0.5, 0.8333, 0.458], ["Si", 0.5, 0.3333, 0.458], ["Si", 0.6667, 0.6667, 0.458], ["Si", 0.8333, 0.0, 0.458], ["Si", 0.6667, 0.1667, 0.458], ["Si", 0.8333, 0.5, 0.458], ["Si", 0.0, 0.8333, 0.458], ["Si", 0.0, 0.3333, 0.458], ["C", 1.0, 0.5, 0.4437], ["C", 0.1667, 0.8333, 0.4437], ["C", 0.0, 0.0, 0.4437], ["C", 0.1667, 0.3333, 0.4437], ["C", 0.3333, 0.6667, 0.4437], ["C", 0.3333, 0.1667, 0.4437], ["C", 0.5, 0.5, 0.4437], ["C", 0.6667, 0.8333, 0.4437], ["C", 0.5, 1.0, 0.4437], ["C", 0.6667, 0.3333, 0.4437], ["C", 0.8333, 0.6667, 0.4437], ["C", 0.8333, 0.1667, 0.4437], ["Si", 1.0, 0.5, 0.4], ["Si", 0.1667, 0.8333, 0.4], ["Si", 0.0, 0.0, 0.4], ["Si", 0.1667, 0.3333, 0.4], ["Si", 0.3333, 0.6667, 0.4], ["Si", 0.3333, 0.1667, 0.4], ["Si", 0.5, 0.5, 0.4], ["Si", 0.6667, 0.8333, 0.4], ["Si", 0.5, 1.0, 0.4], ["Si", 0.6667, 0.3333, 0.4], ["Si", 0.8333, 0.6667, 0.4], ["Si", 0.8333, 0.1667, 0.4], ["C", 0.1667, 0.6667, 0.3854], ["C", 0.3333, 0.0, 0.3854], ["C", 0.1667, 0.1667, 0.3854], ["C", 0.3333, 0.5, 0.3854], ["C", 0.5, 0.8333, 0.3854], ["C", 0.5, 0.3333, 0.3854], ["C", 0.6667, 0.6667, 0.3854], ["C", 0.8333, 0.0, 0.3854], ["C", 0.6667, 0.1667, 0.3854], ["C", 0.8333, 0.5, 0.3854], ["C", 0.0, 0.8333, 0.3854], ["C", 0.0, 0.3333, 0.3854], ["H", 0.1667, 0.6667, 0.3607], ["H", 0.3333, 0.0, 0.3607], ["H", 0.1667, 0.1667, 0.3607], ["H", 0.3333, 0.5, 0.3607], ["H", 0.5, 0.8333, 0.3607], ["H", 0.5, 0.3333, 0.3607], ["H", 0.6667, 0.6667, 0.3607], ["H", 0.8333, 0.0, 0.3607], ["H", 0.6667, 0.1667, 0.3607], ["H", 0.8333, 0.5, 0.3607], ["H", 0.0, 0.8333, 0.3607], ["H", 0.0, 0.3333, 0.3607], ["Si", 0.9966, 0.4997, 0.0005], ["Si", 0.1604, 0.8333, 0.9986], ["Si", 0.9941, 0.9941, 0.9976], ["Si", 0.1633, 0.3327, 0.9987], ["Si", 0.326, 0.6656, 0.9999], ["Si", 0.331, 0.1656, 0.0086], ["Si", 0.4951, 0.5011, 0.998], ["Si", 0.662, 0.832, 0.0001], ["Si", 0.4978, 0.9966, 0.9989], ["Si", 0.6651, 0.3344, 0.9995], ["Si", 0.8246, 0.6631, 0.9991], ["Si", 0.8321, 0.1659, 0.9988], ["C", 0.1627, 0.6689, 0.0145], ["C", 0.3308, 0.9981, 0.0143], ["C", 0.1624, 0.1639, 0.0135], ["C", 0.3301, 0.4997, 0.0135], ["C", 0.4947, 0.8309, 0.0144], ["C", 0.4982, 0.3348, 0.0139], ["C", 0.6602, 0.6633, 0.0146], ["C", 0.832, 0.0002, 0.014], ["C", 0.6639, 0.1661, 0.013], ["C", 0.8292, 0.4993, 0.0143], ["C", 0.9943, 0.83, 0.0136], ["C", 0.9976, 0.3319, 0.0145], ["Si", 0.1658, 0.6671, 0.058], ["Si", 0.3329, 0.9986, 0.0588], ["Si", 0.1646, 0.166, 0.0585], ["Si", 0.3331, 0.5008, 0.0576], ["Si", 0.4992, 0.8327, 0.0579], ["Si", 0.5008, 0.3348, 0.0587], ["Si", 0.6653, 0.6662, 0.0578], ["Si", 0.8334, 0.0001, 0.0575], ["Si", 0.6669, 0.1666, 0.0575], ["Si", 0.833, 0.5002, 0.0579], ["Si", 0.9983, 0.8322, 0.0575], ["Si", 0.9996, 0.333, 0.0578], ["C", 0.1667, 0.5, 0.0725], ["C", 0.3333, 0.8333, 0.0725], ["C", 0.1667, 1.0, 0.0725], ["C", 0.3333, 0.3333, 0.0725], ["C", 0.5, 0.6667, 0.0725], ["C", 0.5, 0.1667, 0.0725], ["C", 0.6667, 0.5, 0.0725], ["C", 0.8333, 0.8333, 0.0725], ["C", 0.6667, 1.0, 0.0725], ["C", 0.8333, 0.3333, 0.0725], ["C", 0.0, 0.6667, 0.0725], ["C", 0.0, 0.1667, 0.0725], ["Si", 0.1667, 0.5, 0.1162], ["Si", 0.3333, 0.8333, 0.1162], ["Si", 0.1667, 1.0, 0.1162], ["Si", 0.3333, 0.3333, 0.1162], ["Si", 0.5, 0.6667, 0.1162], ["Si", 0.5, 0.1667, 0.1162], ["Si", 0.6667, 0.5, 0.1162], ["Si", 0.8333, 0.8333, 0.1162], ["Si", 0.6667, 1.0, 0.1162], ["Si", 0.8333, 0.3333, 0.1162], ["Si", 0.0, 0.6667, 0.1162], ["Si", 0.0, 0.1667, 0.1162], ["C", 0.1667, 0.6667, 0.1308], ["C", 0.3333, 0.0, 0.1308], ["C", 0.1667, 0.1667, 0.1308], ["C", 0.3333, 0.5, 0.1308], ["C", 0.5, 0.8333, 0.1308], ["C", 0.5, 0.3333, 0.1308], ["C", 0.6667, 0.6667, 0.1308], ["C", 0.8333, 0.0, 0.1308], ["C", 0.6667, 0.1667, 0.1308], ["C", 0.8333, 0.5, 0.1308], ["C", 0.0, 0.8333, 0.1308], ["C", 0.0, 0.3333, 0.1308], ["Si", 0.1667, 0.6667, 0.1743], ["Si", 0.3333, 0.0, 0.1743], ["Si", 0.1667, 0.1667, 0.1743], ["Si", 0.3333, 0.5, 0.1743], ["Si", 0.5, 0.8333, 0.1743], ["Si", 0.5, 0.3333, 0.1743], ["Si", 0.6667, 0.6667, 0.1743], ["Si", 0.8333, 0.0, 0.1743], ["Si", 0.6667, 0.1667, 0.1743], ["Si", 0.8333, 0.5, 0.1743], ["Si", 0.0, 0.8333, 0.1743], ["Si", 0.0, 0.3333, 0.1743], ["C", 1.0, 0.5, 0.1887], ["C", 0.1667, 0.8333, 0.1887], ["C", 0.0, 0.0, 0.1887], ["C", 0.1667, 0.3333, 0.1887], ["C", 0.3333, 0.6667, 0.1887], ["C", 0.3333, 0.1667, 0.1887], ["C", 0.5, 0.5, 0.1887], ["C", 0.6667, 0.8333, 0.1887], ["C", 0.5, 1.0, 0.1887], ["C", 0.6667, 0.3333, 0.1887], ["C", 0.8333, 0.6667, 0.1887], ["C", 0.8333, 0.1667, 0.1887], ["Si", 1.0, 0.5, 0.2324], ["Si", 0.1667, 0.8333, 0.2324], ["Si", 0.0, 0.0, 0.2324], ["Si", 0.1667, 0.3333, 0.2324], ["Si", 0.3333, 0.6667, 0.2324], ["Si", 0.3333, 0.1667, 0.2324], ["Si", 0.5, 0.5, 0.2324], ["Si", 0.6667, 0.8333, 0.2324], ["Si", 0.5, 1.0, 0.2324], ["Si", 0.6667, 0.3333, 0.2324], ["Si", 0.8333, 0.6667, 0.2324], ["Si", 0.8333, 0.1667, 0.2324], ["C", 0.1667, 0.6667, 0.247], ["C", 0.3333, 0.0, 0.247], ["C", 0.1667, 0.1667, 0.247], ["C", 0.3333, 0.5, 0.247], ["C", 0.5, 0.8333, 0.247], ["C", 0.5, 0.3333, 0.247], ["C", 0.6667, 0.6667, 0.247], ["C", 0.8333, 0.0, 0.247], ["C", 0.6667, 0.1667, 0.247], ["C", 0.8333, 0.5, 0.247], ["C", 0.0, 0.8333, 0.247], ["C", 0.0, 0.3333, 0.247], ["H", 0.1667, 0.6667, 0.2716], ["H", 0.3333, 0.0, 0.2716], ["H", 0.1667, 0.1667, 0.2716], ["H", 0.3333, 0.5, 0.2716], ["H", 0.5, 0.8333, 0.2716], ["H", 0.5, 0.3333, 0.2716], ["H", 0.6667, 0.6667, 0.2716], ["H", 0.8333, 0.0, 0.2716], ["H", 0.6667, 0.1667, 0.2716], ["H", 0.8333, 0.5, 0.2716], ["H", 0.0, 0.8333, 0.2716], ["H", 0.0, 0.3333, 0.2716], ["O", 0.0966, 0.4658, 0.7919], ["Hf", 0.87, 0.0477, 0.7], ["Hf", 0.5989, 0.9876, 0.8671], ["Hf", 0.7784, 0.2987, 0.93], ["Al", 0.0202, 0.8721, 0.6974], ["O", 0.505, 0.0242, 0.6718], ["O", 0.5991, 0.9002, 0.7643], ["O", 0.28, 0.9937, 0.8041], ["O", 0.413, 0.3752, 0.8108], ["O", 0.8956, 0.5196, 0.7952], ["O", 0.5046, 0.499, 0.6704], ["Al", 0.4988, 0.3346, 0.6916], ["O", 0.4836, 0.9792, 0.9619], ["O", 0.6367, 0.1671, 0.8984], ["Hf", 0.1896, 0.8898, 0.7622], ["Al", 0.8077, 0.4809, 0.8658], ["Al", 0.6983, 0.0881, 0.7614], ["O", 0.4793, 0.8663, 0.8272], ["O", 0.7288, 0.1069, 0.7211], ["Hf", 0.8129, 0.3137, 0.8139], ["O", 0.2703, 0.5319, 0.8437], ["O", 0.6631, 0.8303, 0.9632], ["O", 0.5049, 0.6667, 0.7179], ["O", 0.0509, 0.242, 0.8798], ["N", 0.3256, 0.8463, 0.7278], ["Al", 0.6825, 0.7099, 0.7051], ["O", 0.1963, 0.7413, 0.7882], ["O", 0.3004, 0.6577, 0.9616], ["O", 0.3104, 0.988, 0.9143], ["O", 0.0381, 0.1937, 0.7232], ["O", 0.2697, 0.4848, 0.912], ["Hf", 0.2525, 0.168, 0.8046], ["O", 0.6187, 0.1757, 0.7808], ["Al", 0.3453, 0.4951, 0.6978], ["O", 0.9826, 0.9908, 0.8524], ["N", 0.9308, 0.4663, 0.7276], ["O", 0.6662, 0.3485, 0.9615], ["O", 0.6868, 0.8553, 0.8525], ["O", 0.1855, 0.8546, 0.671], ["O", 0.8445, 0.967, 0.9097], ["Al", 0.1335, 0.1415, 0.8709], ["O", 0.2931, 0.1667, 0.8537], ["Hf", 0.8537, 0.5769, 0.7536], ["Al", 0.9198, 0.0798, 0.8262], ["Al", 0.6541, 0.5132, 0.9317], ["N", 0.9546, 0.4524, 0.8492], ["O", 0.7876, 0.1322, 0.8371], ["O", 0.8328, 0.1716, 0.9605], ["Hf", 0.041, 0.3651, 0.7492], ["O", 0.5269, 0.1973, 0.7173], ["N", 0.9906, 0.9835, 0.9582], ["Hf", 0.1621, 0.6569, 0.7041], ["Hf", 0.3495, 0.831, 0.9307], ["O", 0.3156, 0.6564, 0.6714], ["O", 0.3661, 0.1702, 0.6697], ["Al", 0.1441, 0.4908, 0.942], ["N", 0.6809, 0.3507, 0.6723], ["N", 0.2003, 0.1608, 0.9136], ["O", 0.0268, 0.7345, 0.7204], ["O", 0.8015, 0.6591, 0.9614], ["Al", 0.5378, 0.2499, 0.7574], ["Hf", 0.1254, 0.4588, 0.8764], ["Al", 0.6624, 0.1784, 0.6912], ["Hf", 0.8261, 0.8158, 0.8768], ["N", 0.1646, 0.3327, 0.9597], ["O", 0.6419, 0.4307, 0.7707], ["O", 0.49, 0.8536, 0.9003], ["O", 0.104, 0.2176, 0.821], ["O", 0.1994, 0.3675, 0.671], ["O", 0.0001, 0.5333, 0.6692], ["O", 0.8294, 0.9475, 0.7956], ["Al", 0.0722, 0.604, 0.8147], ["O", 0.868, 0.6909, 0.67], ["O", 0.1, 0.0459, 0.7687], ["O", 0.0023, 0.9987, 0.6701], ["O", 0.6969, 0.8385, 0.6725], ["O", 0.8711, 0.2168, 0.7769], ["O", 0.652, 0.6428, 0.8124], ["Al", 0.0674, 0.7327, 0.8808], ["O", 0.1532, 0.6553, 0.9047], ["O", 0.3551, 0.1784, 0.7624], ["O", 0.999, 0.4971, 0.9633], ["O", 0.7714, 0.4616, 0.9065], ["Al", 0.1379, 0.9696, 0.9325], ["O", 0.224, 0.5273, 0.7247], ["Hf", 0.6086, 0.7996, 0.8066], ["O", 0.4908, 0.4839, 0.9599], ["Al", 0.6036, 0.4638, 0.8093], ["O", 0.1929, 0.0168, 0.7166], ["O", 0.2121, 0.3254, 0.7661], ["O", 0.9632, 0.7767, 0.7737], ["Al", 0.8392, 0.5169, 0.6906], ["O", 0.8874, 0.6683, 0.8626], ["Al", 0.219, 0.197, 0.7377], ["Hf", 0.4169, 0.1663, 0.8894], ["O", 0.8119, 0.1646, 0.6685], ["O", 0.0302, 0.8525, 0.902], ["Al", 0.8006, 0.8285, 0.9418], ["O", 0.7065, 0.6845, 0.9123], ["O", 0.7171, 0.5586, 0.7155], ["O", 0.4878, 0.3663, 0.9112], ["O", 0.3651, 0.3464, 0.7152], ["Al", 0.441, 0.7583, 0.7442], ["Al", 0.3262, 0.8916, 0.8284], ["Al", 0.9174, 0.9108, 0.765], ["O", 0.6713, 0.3814, 0.8367], ["Al", 0.3437, 0.0028, 0.6972], ["O", 0.9812, 0.3569, 0.9172], ["Al", 0.3301, 0.3701, 0.9302], ["Hf", 0.2856, 0.4711, 0.8016], ["N", 0.8522, 0.8711, 0.7238], ["Hf", 0.0067, 0.1656, 0.928], ["O", 0.1732, 0.8541, 0.961], ["O", 0.4201, 0.6542, 0.7801], ["O", 0.1634, 0.7528, 0.8456], ["O", 0.439, 0.0339, 0.8569]]}, "structure_after_r2scan": {"lattice_angstrom": [[9.228, 5.328, 0.0], [-9.228, 5.328, 0.0], [0.0, 0.0, 43.337]], "sites_fractional": [["Si", 0.0024, 0.506, 0.6314], ["Si", 0.1716, 0.8377, 0.6319], ["Si", 0.005, 0.003, 0.6319], ["Si", 0.1758, 0.3415, 0.6347], ["Si", 0.3325, 0.6672, 0.6335], ["Si", 0.3405, 0.1688, 0.633], ["Si", 0.5028, 0.502, 0.6322], ["Si", 0.6719, 0.8342, 0.6342], ["Si", 0.5027, 0.0036, 0.6331], ["Si", 0.6725, 0.3388, 0.6326], ["Si", 0.8382, 0.6722, 0.6311], ["Si", 0.8336, 0.1695, 0.631], ["C", 0.1699, 0.6708, 0.6176], ["C", 0.3371, 0.0019, 0.6177], ["C", 0.1721, 0.1708, 0.6195], ["C", 0.3384, 0.5051, 0.6179], ["C", 0.5035, 0.8356, 0.6204], ["C", 0.5037, 0.3364, 0.618], ["C", 0.6693, 0.669, 0.6182], ["C", 0.8366, 0.0023, 0.6184], ["C", 0.6674, 0.1692, 0.6175], ["C", 0.8361, 0.5043, 0.617], ["C", 0.0051, 0.8375, 0.6174], ["C", 0.0042, 0.337, 0.6192], ["Si", 0.1673, 0.6675, 0.5742], ["Si", 0.334, 0.0003, 0.5743], ["Si", 0.1679, 0.1677, 0.575], ["Si", 0.3341, 0.5009, 0.5746], ["Si", 0.5007, 0.8335, 0.5753], ["Si", 0.5005, 0.3337, 0.5745], ["Si", 0.6666, 0.6669, 0.5744], ["Si", 0.8336, 0.9999, 0.5745], ["Si", 0.6661, 0.167, 0.5742], ["Si", 0.8333, 0.5004, 0.574], ["Si", 0.0011, 0.834, 0.574], ["Si", 0.0011, 0.334, 0.5749], ["C", 0.1667, 0.5, 0.5599], ["C", 0.3333, 0.8333, 0.5599], ["C", 0.1667, 1.0, 0.5599], ["C", 0.3333, 0.3333, 0.5599], ["C", 0.5, 0.6667, 0.5599], ["C", 0.5, 0.1667, 0.5599], ["C", 0.6667, 0.5, 0.5599], ["C", 0.8333, 0.8333, 0.5599], ["C", 0.6667, 1.0, 0.5599], ["C", 0.8333, 0.3333, 0.5599], ["C", 0.0, 0.6667, 0.5599], ["C", 0.0, 0.1667, 0.5599], ["Si", 0.1667, 0.5, 0.5162], ["Si", 0.3333, 0.8333, 0.5162], ["Si", 0.1667, 1.0, 0.5162], ["Si", 0.3333, 0.3333, 0.5162], ["Si", 0.5, 0.6667, 0.5162], ["Si", 0.5, 0.1667, 0.5162], ["Si", 0.6667, 0.5, 0.5162], ["Si", 0.8333, 0.8333, 0.5162], ["Si", 0.6667, 1.0, 0.5162], ["Si", 0.8333, 0.3333, 0.5162], ["Si", 0.0, 0.6667, 0.5162], ["Si", 0.0, 0.1667, 0.5162], ["C", 0.1667, 0.6667, 0.5016], ["C", 0.3333, 0.0, 0.5016], ["C", 0.1667, 0.1667, 0.5016], ["C", 0.3333, 0.5, 0.5016], ["C", 0.5, 0.8333, 0.5016], ["C", 0.5, 0.3333, 0.5016], ["C", 0.6667, 0.6667, 0.5016], ["C", 0.8333, 0.0, 0.5016], ["C", 0.6667, 0.1667, 0.5016], ["C", 0.8333, 0.5, 0.5016], ["C", 0.0, 0.8333, 0.5016], ["C", 0.0, 0.3333, 0.5016], ["Si", 0.1667, 0.6667, 0.458], ["Si", 0.3333, 0.0, 0.458], ["Si", 0.1667, 0.1667, 0.458], ["Si", 0.3333, 0.5, 0.458], ["Si", 0.5, 0.8333, 0.458], ["Si", 0.5, 0.3333, 0.458], ["Si", 0.6667, 0.6667, 0.458], ["Si", 0.8333, 0.0, 0.458], ["Si", 0.6667, 0.1667, 0.458], ["Si", 0.8333, 0.5, 0.458], ["Si", 0.0, 0.8333, 0.458], ["Si", 0.0, 0.3333, 0.458], ["C", 1.0, 0.5, 0.4437], ["C", 0.1667, 0.8333, 0.4437], ["C", 0.0, 0.0, 0.4437], ["C", 0.1667, 0.3333, 0.4437], ["C", 0.3333, 0.6667, 0.4437], ["C", 0.3333, 0.1667, 0.4437], ["C", 0.5, 0.5, 0.4437], ["C", 0.6667, 0.8333, 0.4437], ["C", 0.5, 1.0, 0.4437], ["C", 0.6667, 0.3333, 0.4437], ["C", 0.8333, 0.6667, 0.4437], ["C", 0.8333, 0.1667, 0.4437], ["Si", 1.0, 0.5, 0.4], ["Si", 0.1667, 0.8333, 0.4], ["Si", 0.0, 0.0, 0.4], ["Si", 0.1667, 0.3333, 0.4], ["Si", 0.3333, 0.6667, 0.4], ["Si", 0.3333, 0.1667, 0.4], ["Si", 0.5, 0.5, 0.4], ["Si", 0.6667, 0.8333, 0.4], ["Si", 0.5, 1.0, 0.4], ["Si", 0.6667, 0.3333, 0.4], ["Si", 0.8333, 0.6667, 0.4], ["Si", 0.8333, 0.1667, 0.4], ["C", 0.1667, 0.6667, 0.3854], ["C", 0.3333, 0.0, 0.3854], ["C", 0.1667, 0.1667, 0.3854], ["C", 0.3333, 0.5, 0.3854], ["C", 0.5, 0.8333, 0.3854], ["C", 0.5, 0.3333, 0.3854], ["C", 0.6667, 0.6667, 0.3854], ["C", 0.8333, 0.0, 0.3854], ["C", 0.6667, 0.1667, 0.3854], ["C", 0.8333, 0.5, 0.3854], ["C", 0.0, 0.8333, 0.3854], ["C", 0.0, 0.3333, 0.3854], ["H", 0.1667, 0.6667, 0.3607], ["H", 0.3333, 0.0, 0.3607], ["H", 0.1667, 0.1667, 0.3607], ["H", 0.3333, 0.5, 0.3607], ["H", 0.5, 0.8333, 0.3607], ["H", 0.5, 0.3333, 0.3607], ["H", 0.6667, 0.6667, 0.3607], ["H", 0.8333, 0.0, 0.3607], ["H", 0.6667, 0.1667, 0.3607], ["H", 0.8333, 0.5, 0.3607], ["H", 0.0, 0.8333, 0.3607], ["H", 0.0, 0.3333, 0.3607], ["Si", 0.9957, 0.496, 0.0002], ["Si", 0.1601, 0.8298, 0.999], ["Si", 0.9931, 0.9901, 0.9979], ["Si", 0.1625, 0.3295, 0.9986], ["Si", 0.3256, 0.6617, 0.9999], ["Si", 0.33, 0.1628, 0.0081], ["Si", 0.4943, 0.4972, 0.9982], ["Si", 0.6616, 0.8288, 0.9998], ["Si", 0.497, 0.9938, 0.9991], ["Si", 0.6647, 0.3314, 0.9996], ["Si", 0.8244, 0.6598, 0.9991], ["Si", 0.8311, 0.1623, 0.999], ["C", 0.1623, 0.6652, 0.0145], ["C", 0.3305, 0.9958, 0.0144], ["C", 0.1615, 0.161, 0.0137], ["C", 0.3295, 0.4966, 0.0136], ["C", 0.4945, 0.8281, 0.0142], ["C", 0.4978, 0.3317, 0.014], ["C", 0.6601, 0.6608, 0.0145], ["C", 0.8307, 0.9969, 0.014], ["C", 0.6633, 0.1633, 0.0131], ["C", 0.8291, 0.4966, 0.0142], ["C", 0.9939, 0.8266, 0.0139], ["C", 0.9966, 0.329, 0.0145], ["Si", 0.1654, 0.6664, 0.0578], ["Si", 0.3329, 0.9986, 0.0587], ["Si", 0.1648, 0.1655, 0.0584], ["Si", 0.3331, 0.5002, 0.0575], ["Si", 0.4993, 0.8321, 0.0577], ["Si", 0.5005, 0.334, 0.0586], ["Si", 0.6651, 0.6656, 0.0577], ["Si", 0.8331, 0.9994, 0.0574], ["Si", 0.6668, 0.166, 0.0574], ["Si", 0.8331, 0.4997, 0.0578], ["Si", 0.9981, 0.8313, 0.0575], ["Si", 0.9995, 0.3326, 0.0577], ["C", 0.1667, 0.5, 0.0725], ["C", 0.3333, 0.8333, 0.0725], ["C", 0.1667, 1.0, 0.0725], ["C", 0.3333, 0.3333, 0.0725], ["C", 0.5, 0.6667, 0.0725], ["C", 0.5, 0.1667, 0.0725], ["C", 0.6667, 0.5, 0.0725], ["C", 0.8333, 0.8333, 0.0725], ["C", 0.6667, 1.0, 0.0725], ["C", 0.8333, 0.3333, 0.0725], ["C", 0.0, 0.6667, 0.0725], ["C", 0.0, 0.1667, 0.0725], ["Si", 0.1667, 0.5, 0.1162], ["Si", 0.3333, 0.8333, 0.1162], ["Si", 0.1667, 1.0, 0.1162], ["Si", 0.3333, 0.3333, 0.1162], ["Si", 0.5, 0.6667, 0.1162], ["Si", 0.5, 0.1667, 0.1162], ["Si", 0.6667, 0.5, 0.1162], ["Si", 0.8333, 0.8333, 0.1162], ["Si", 0.6667, 1.0, 0.1162], ["Si", 0.8333, 0.3333, 0.1162], ["Si", 0.0, 0.6667, 0.1162], ["Si", 0.0, 0.1667, 0.1162], ["C", 0.1667, 0.6667, 0.1308], ["C", 0.3333, 0.0, 0.1308], ["C", 0.1667, 0.1667, 0.1308], ["C", 0.3333, 0.5, 0.1308], ["C", 0.5, 0.8333, 0.1308], ["C", 0.5, 0.3333, 0.1308], ["C", 0.6667, 0.6667, 0.1308], ["C", 0.8333, 0.0, 0.1308], ["C", 0.6667, 0.1667, 0.1308], ["C", 0.8333, 0.5, 0.1308], ["C", 0.0, 0.8333, 0.1308], ["C", 0.0, 0.3333, 0.1308], ["Si", 0.1667, 0.6667, 0.1743], ["Si", 0.3333, 0.0, 0.1743], ["Si", 0.1667, 0.1667, 0.1743], ["Si", 0.3333, 0.5, 0.1743], ["Si", 0.5, 0.8333, 0.1743], ["Si", 0.5, 0.3333, 0.1743], ["Si", 0.6667, 0.6667, 0.1743], ["Si", 0.8333, 0.0, 0.1743], ["Si", 0.6667, 0.1667, 0.1743], ["Si", 0.8333, 0.5, 0.1743], ["Si", 0.0, 0.8333, 0.1743], ["Si", 0.0, 0.3333, 0.1743], ["C", 1.0, 0.5, 0.1887], ["C", 0.1667, 0.8333, 0.1887], ["C", 0.0, 0.0, 0.1887], ["C", 0.1667, 0.3333, 0.1887], ["C", 0.3333, 0.6667, 0.1887], ["C", 0.3333, 0.1667, 0.1887], ["C", 0.5, 0.5, 0.1887], ["C", 0.6667, 0.8333, 0.1887], ["C", 0.5, 1.0, 0.1887], ["C", 0.6667, 0.3333, 0.1887], ["C", 0.8333, 0.6667, 0.1887], ["C", 0.8333, 0.1667, 0.1887], ["Si", 1.0, 0.5, 0.2324], ["Si", 0.1667, 0.8333, 0.2324], ["Si", 0.0, 0.0, 0.2324], ["Si", 0.1667, 0.3333, 0.2324], ["Si", 0.3333, 0.6667, 0.2324], ["Si", 0.3333, 0.1667, 0.2324], ["Si", 0.5, 0.5, 0.2324], ["Si", 0.6667, 0.8333, 0.2324], ["Si", 0.5, 1.0, 0.2324], ["Si", 0.6667, 0.3333, 0.2324], ["Si", 0.8333, 0.6667, 0.2324], ["Si", 0.8333, 0.1667, 0.2324], ["C", 0.1667, 0.6667, 0.247], ["C", 0.3333, 0.0, 0.247], ["C", 0.1667, 0.1667, 0.247], ["C", 0.3333, 0.5, 0.247], ["C", 0.5, 0.8333, 0.247], ["C", 0.5, 0.3333, 0.247], ["C", 0.6667, 0.6667, 0.247], ["C", 0.8333, 0.0, 0.247], ["C", 0.6667, 0.1667, 0.247], ["C", 0.8333, 0.5, 0.247], ["C", 0.0, 0.8333, 0.247], ["C", 0.0, 0.3333, 0.247], ["H", 0.1667, 0.6667, 0.2716], ["H", 0.3333, 0.0, 0.2716], ["H", 0.1667, 0.1667, 0.2716], ["H", 0.3333, 0.5, 0.2716], ["H", 0.5, 0.8333, 0.2716], ["H", 0.5, 0.3333, 0.2716], ["H", 0.6667, 0.6667, 0.2716], ["H", 0.8333, 0.0, 0.2716], ["H", 0.6667, 0.1667, 0.2716], ["H", 0.8333, 0.5, 0.2716], ["H", 0.0, 0.8333, 0.2716], ["H", 0.0, 0.3333, 0.2716], ["O", 0.0887, 0.4529, 0.7915], ["Hf", 0.862, 0.0322, 0.6998], ["Hf", 0.5958, 0.9777, 0.8667], ["Hf", 0.776, 0.2906, 0.93], ["Al", 0.0148, 0.8583, 0.6965], ["O", 0.5025, 0.0188, 0.6719], ["O", 0.5959, 0.8881, 0.7644], ["O", 0.273, 0.9848, 0.8069], ["O", 0.4091, 0.3648, 0.8106], ["O", 0.8953, 0.5157, 0.7958], ["O", 0.5043, 0.4959, 0.6709], ["Al", 0.5084, 0.3353, 0.6931], ["O", 0.4835, 0.978, 0.962], ["O", 0.6335, 0.1597, 0.8982], ["Hf", 0.1979, 0.8903, 0.7644], ["Al", 0.8054, 0.4689, 0.8657], ["Al", 0.6954, 0.0757, 0.7614], ["O", 0.4773, 0.8536, 0.8276], ["O", 0.7249, 0.0959, 0.7212], ["Hf", 0.817, 0.3046, 0.813], ["O", 0.2662, 0.5222, 0.843], ["O", 0.6635, 0.8254, 0.963], ["O", 0.4999, 0.6552, 0.7175], ["O", 0.0514, 0.2304, 0.8803], ["N", 0.3174, 0.8324, 0.7287], ["Al", 0.676, 0.6938, 0.7033], ["O", 0.2068, 0.7401, 0.7923], ["O", 0.3008, 0.652, 0.9617], ["O", 0.3046, 0.9734, 0.9133], ["O", 0.0335, 0.1762, 0.7231], ["O", 0.2686, 0.4736, 0.9117], ["Hf", 0.2467, 0.1588, 0.8058], ["O", 0.6172, 0.1637, 0.781], ["Al", 0.3431, 0.481, 0.6987], ["O", 0.9841, 0.9801, 0.8526], ["N", 0.9222, 0.4451, 0.7292], ["O", 0.6651, 0.3431, 0.9615], ["O", 0.6883, 0.8483, 0.8523], ["O", 0.1795, 0.8508, 0.6708], ["O", 0.846, 0.9582, 0.9096], ["Al", 0.1315, 0.1267, 0.8729], ["O", 0.2915, 0.1614, 0.8546], ["Hf", 0.8477, 0.5604, 0.7536], ["Al", 0.9163, 0.066, 0.8264], ["Al", 0.6517, 0.5037, 0.932], ["N", 0.9533, 0.4411, 0.8494], ["O", 0.7869, 0.1232, 0.8372], ["O", 0.8314, 0.1653, 0.9607], ["Hf", 0.0353, 0.3485, 0.7488], ["O", 0.5267, 0.1893, 0.7177], ["N", 0.9883, 0.9762, 0.9586], ["Hf", 0.1601, 0.6447, 0.7035], ["Hf", 0.3526, 0.8266, 0.9313], ["O", 0.3103, 0.6546, 0.671], ["O", 0.3667, 0.1666, 0.6705], ["Al", 0.1432, 0.4889, 0.9409], ["N", 0.6823, 0.3456, 0.6726], ["N", 0.1996, 0.1502, 0.9151], ["O", 0.9981, 0.6981, 0.7144], ["O", 0.801, 0.6537, 0.9615], ["Al", 0.5337, 0.2363, 0.7579], ["Hf", 0.125, 0.446, 0.8762], ["Al", 0.6628, 0.1729, 0.6915], ["Hf", 0.8244, 0.8047, 0.8768], ["N", 0.1632, 0.3278, 0.9596], ["O", 0.6368, 0.4161, 0.7714], ["O", 0.4914, 0.8467, 0.9008], ["O", 0.0975, 0.2087, 0.8204], ["O", 0.1996, 0.3628, 0.6712], ["O", 0.9968, 0.527, 0.6689], ["O", 0.8279, 0.932, 0.7957], ["Al", 0.0709, 0.5943, 0.8161], ["O", 0.8493, 0.681, 0.6692], ["O", 0.0963, 0.0349, 0.7695], ["O", 0.9987, 0.9896, 0.6702], ["O", 0.6918, 0.8318, 0.6722], ["O", 0.868, 0.2004, 0.777], ["O", 0.6513, 0.6312, 0.8129], ["Al", 0.0639, 0.719, 0.883], ["O", 0.1491, 0.6392, 0.907], ["O", 0.3489, 0.156, 0.7629], ["O", 0.9971, 0.4908, 0.963], ["O", 0.7712, 0.4537, 0.9067], ["Al", 0.1351, 0.9598, 0.9332], ["O", 0.2187, 0.5126, 0.7243], ["Hf", 0.6068, 0.7874, 0.8068], ["O", 0.4894, 0.477, 0.9601], ["Al", 0.5998, 0.4513, 0.8098], ["O", 0.1849, 0.999, 0.7174], ["O", 0.2101, 0.313, 0.7658], ["O", 0.973, 0.7673, 0.7704], ["Al", 0.8419, 0.5194, 0.6908], ["O", 0.886, 0.6568, 0.8632], ["Al", 0.2142, 0.1828, 0.738], ["Hf", 0.4164, 0.1543, 0.8892], ["O", 0.81, 0.1567, 0.6687], ["O", 0.0246, 0.839, 0.9034], ["Al", 0.7999, 0.82, 0.9417], ["O", 0.7036, 0.6746, 0.9122], ["O", 0.7001, 0.536, 0.7153], ["O", 0.4861, 0.3553, 0.9117], ["O", 0.3633, 0.3335, 0.7158], ["Al", 0.4383, 0.7462, 0.7445], ["Al", 0.3184, 0.872, 0.8284], ["Al", 0.9159, 0.8969, 0.7646], ["O", 0.6696, 0.3694, 0.8366], ["Al", 0.3396, 0.9977, 0.6966], ["O", 0.9768, 0.3462, 0.9169], ["Al", 0.3283, 0.3602, 0.9306], ["Hf", 0.2798, 0.4591, 0.801], ["N", 0.8448, 0.8545, 0.7236], ["Hf", 0.0035, 0.1578, 0.9288], ["O", 0.1739, 0.8496, 0.9615], ["O", 0.4177, 0.6415, 0.78], ["O", 0.1605, 0.7383, 0.8483], ["O", 0.4339, 0.02, 0.857]]}, "definitions": "The barrier for holes is the channel's valence edge less the insulator's, and that for electrons is the insulator's conduction edge less the channel's. By our own rule, the glass's valence edge passes over one filled level for every 20 anions, which in oxides usually puts it 0.2 to 0.7 eV under the highest, and with nitrogen can put it further. Its conduction edge passes over up to as many empty levels that are spread over fewer than ten atoms.", "run_times": ["r²SCAN and HSE06 on the channel's crystal (8 atoms): 8 s on 16 vCPUs (Intel Xeon).", "melt, quench and vibrations of the glass with PET-MAD, 6 runs (118 atoms): 2,426 to 2,753 s each on 4 vCPUs (AMD EPYC).", "r²SCAN relaxation of the glass in the DFT code, 6 runs (118 atoms): 127 to 663 s each on 16 vCPUs (AMD EPYC, Intel Xeon).", "levels of the glass in the DFT code, once with HSE06 and twice with dielectric-dependent PBE0, 6 runs (118 atoms): 351 to 636 s each on 16 vCPUs (AMD EPYC, Intel Xeon).", "melt and quench of the insulator on the channel with PET-MAD, 10 runs (284 atoms): 878 to 2,027 s each on 16 vCPUs (AMD EPYC, Intel Xeon).", "r²SCAN relaxation of the stack in the DFT code, 10 runs (380 atoms): 196 to 618 s each on 16 vCPUs (AMD EPYC, Intel Xeon)."]}